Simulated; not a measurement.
{"material": "amorphous SiO₂/largely crystalline HfO₂ with an oxide layer of 50% Ce and 50% Po", "family": "dipole layers between amorphous silica and largely crystalline hafnia", "design": {"dopant": "Ce", "codopant": "Po", "share": 50}, "added_cations_1e14_per_cm2": {"Ce": 3.63, "Po": 3.63}, "method": "Learned potentials made this structure. NEP89 quenched the two films, and PET-MAD relaxed them, and then, with every mass set to 25 u, melted the middle of the stack at 5000 K, held it at 3200 K for 4.5 ps, cooled it to 1400 K in 9 ps and then to 100 K, and relaxed it. r²SCAN at 500 eV (PAW, Γ point, dipole correction) then relaxed it for up to 12 steps, towards 0.12 eV/Å. Atoms tagged 0 stayed where the potentials put them, and those tagged 2 moved as one body. The undoped stacks' and crystalline oxides' values were calculated beforehand in the DFT code, with the same PAW files. A threshold shift is the vacuum step of a blank, which is the same stack with a layer of HfO₂, less this stack's.", "check_against_measurements": "This method missed its check: for six elements, differences between mean shifts were 0.32 V off, where 0.25 was allowed and predicting no change gives 0.44. That supports a large change's direction, and not its size. The other quantities are unchecked. No measured shift was compared for Ce. No measured shift was compared for Po.", "limits": "There is no silicon channel, gate metal or fixed charge, and the layer was put at the interface by hand. The potentials have no explicit long-range electrostatics. PET-MAD's energies favour large dipoles more than r²SCAN's do, so it probably exaggerates differences between layers. The slab's free faces can set its gap. The melt's height is fixed by an assumed volume for each oxide, which the added thickness mostly repeats.", "note": "This is one small glass. Its step scatters from glass to glass by 0.6 to 1.2 V, depending on the layer, so only the mean of many is a prediction. A state's shares are as the DFT code divides it among the atoms, and another division would give other shares.", "zero_of_the_shifts": "The blank only adds HfO₂ to HfO₂, which should shift nothing, yet its vacuum step lies 0.26 ± 0.05 V from that of the stack with no layer, for an unknown cause. So the zero of these shifts is unsure by about that much, and those from the blank were mostly more negative than the measured ones.", "threshold_shift_of_all_cells_V": {"mean": -0.741, "standard_error": 0.06, "cells": 122, "mean_from_the_stack_with_no_layer": -0.474}, "r2SCAN": {"vacuum_step_hafnia_less_silica_eV": 0.152, "slab_gap_eV": 0.804, "highest_filled_state_shares": {"O": 0.94, "Si": 0.0, "Hf": 0.04, "Po": 0.0, "Ce": 0.02}, "lowest_empty_state_shares": {"O": 0.04, "Si": 0.0, "Hf": 0.0, "Po": 0.0, "Ce": 0.96}, "threshold_shift_V": -0.9, "largest_force_left_eV_per_angstrom": 0.099, "dopants": {"Ce": {"effective_coordination_number": 5.33, "oxygen_bond_angstrom": 2.252, "share_of_its_oxygens_on_Si": 0.09, "share_of_its_oxygens_on_Hf": 0.95}, "Po": {"effective_coordination_number": 3.35, "oxygen_bond_angstrom": 2.058, "share_of_its_oxygens_on_Si": 0.64, "share_of_its_oxygens_on_Hf": 0.43}}, "Si_O_Si_bridges": 40, "oxygens_on_one_Si": 17, "O_O_bonds": 0}, "structure_from_the_learned_potentials": {"cell_angstrom": [10.5, 10.5, 30.0], "elements": "O Si Si O Si Si O O O O O O O O Si Si O Si O O Si O Si O O O O O O O O O Si Si Si Si O Si O O O O O O O O O Si Si Si O O Si O Si Si Si O O Si O Si O O O O O O O O Si O O O O Hf O Hf Hf O O Hf O O Hf O O O O O O O O O Hf O O O O Hf Hf O Hf Hf Hf O O Hf O Hf O O Hf Hf Hf O Hf O Hf Hf O Hf O O O O O O O O O O O O Hf O O Hf O O Hf Hf O O Po O O O O Po Po O O O O O Po O Ce O Ce O O Ce O O Ce O", "tags": "001111010100100111101010100001111000001110011111100001000101111000001001212112212111211222221112121212211222212222211212111111122121111222211212111111111111111111111111", "positions_angstrom": [[3.792, 8.636, 7.88], [7.759, 6.128, 6.147], [9.164, 1.112, 9.574], [3.618, 7.93, 16.796], [10.388, 8.781, 9.084], [0.572, 7.835, 11.885], [2.529, 9.743, 5.951], [4.059, 4.901, 10.014], [0.84, 8.974, 7.754], [9.52, 7.421, 9.032], [9.82, 1.981, 8.283], [0.315, 0.647, 6.263], [1.581, 8.578, 12.874], [5.934, 2.507, 5.857], [5.158, 8.145, 8.622], [3.351, 0.524, 11.842], [7.284, 1.906, 16.46], [3.158, 1.258, 9.234], [1.858, 0.9, 12.439], [5.305, 6.587, 8.239], [8.835, 5.061, 15.423], [7.894, 6.068, 7.758], [4.191, 3.339, 10.9], [7.062, 10.428, 5.811], [5.694, 3.008, 10.217], [6.581, 5.103, 5.699], [7.075, 1.338, 8.009], [5.059, 8.904, 5.574], [7.426, 7.683, 5.738], [5.225, 8.514, 10.18], [4.233, 9.723, 12.397], [6.474, 8.262, 12.542], [4.521, 5.617, 12.821], [0.003, 4.905, 6.286], [1.467, 10.311, 7.036], [2.9, 5.617, 6.08], [6.392, 8.9, 7.879], [5.436, 4.038, 6.164], [4.247, 1.858, 11.863], [4.164, 7.058, 12.076], [7.644, 1.38, 10.194], [0.161, 3.307, 6.133], [8.515, 2.015, 5.96], [6.121, 5.405, 12.739], [0.861, 6.172, 11.769], [2.854, 2.721, 9.969], [10.22, 0.642, 16.092], [6.602, 0.453, 16.099], [6.192, 1.76, 9.317], [7.073, 1.446, 6.39], [10.377, 5.223, 7.885], [4.625, 1.343, 8.588], [3.629, 8.592, 6.244], [9.227, 5.023, 10.141], [6.535, 8.962, 6.24], [9.963, 1.967, 6.663], [4.356, 5.309, 8.504], [7.817, 6.143, 19.821], [9.2, 5.596, 5.565], [0.413, 1.641, 12.231], [3.056, 0.07, 10.315], [5.017, 8.414, 11.781], [9.381, 10.042, 9.199], [1.372, 5.433, 5.612], [4.016, 4.548, 5.493], [2.956, 5.472, 7.706], [5.168, 4.098, 7.78], [2.117, 0.875, 8.11], [8.016, 5.041, 16.817], [3.246, 7.139, 5.672], [9.157, 5.873, 8.738], [10.257, 1.461, 10.749], [4.254, 7.412, 24.507], [1.707, 7.32, 15.079], [0.756, 10.226, 24.462], [6.056, 7.203, 20.46], [10.424, 5.414, 15.672], [0.756, 3.606, 22.972], [4.256, 8.858, 22.985], [2.053, 8.449, 18.673], [6.008, 5.021, 22.49], [8.78, 1.694, 15.125], [0.577, 5.95, 20.748], [2.339, 5.814, 18.781], [4.255, 3.606, 22.974], [7.808, 3.362, 20.754], [4.258, 2.907, 20.841], [6.008, 10.271, 22.5], [0.755, 4.972, 24.447], [7.753, 10.226, 24.461], [7.758, 4.973, 24.447], [2.506, 5.02, 22.491], [10.343, 6.32, 18.397], [7.433, 0.271, 14.667], [3.103, 1.369, 15.984], [7.753, 2.168, 24.503], [9.468, 8.912, 18.895], [7.753, 7.413, 24.505], [9.592, 3.493, 18.831], [6.004, 6.268, 24.077], [0.747, 4.6, 19.313], [4.253, 2.166, 24.505], [0.756, 8.86, 22.987], [7.859, 4.503, 18.715], [1.436, 7.069, 17.236], [2.506, 2.492, 22.69], [9.506, 7.745, 22.695], [7.755, 8.859, 22.986], [9.504, 10.272, 22.505], [6.123, 2.143, 20.368], [6.004, 7.745, 22.694], [2.505, 10.272, 22.503], [9.504, 6.267, 24.077], [9.504, 1.025, 24.086], [2.505, 6.268, 24.077], [0.665, 3.203, 20.915], [9.602, 7.42, 20.208], [0.755, 2.168, 24.502], [9.462, 1.9, 20.27], [6.005, 1.021, 24.084], [3.896, 5.822, 14.31], [7.602, 9.929, 19.096], [2.457, 10.062, 14.933], [0.709, 0.832, 19.882], [0.717, 8.474, 20.944], [5.844, 0.654, 19.06], [1.941, 2.736, 15.046], [9.504, 2.493, 22.691], [4.259, 10.224, 24.459], [8.8, 3.648, 14.644], [4.256, 4.972, 24.447], [4.295, 8.349, 20.889], [9.082, 0.876, 18.536], [7.766, 0.85, 20.667], [0.27, 10.33, 18.005], [9.506, 5.02, 22.489], [6.003, 2.493, 22.691], [7.754, 3.607, 22.972], [2.506, 7.746, 22.695], [3.45, 0.343, 19.939], [2.387, 1.892, 20.479], [2.505, 1.023, 24.085], [7.802, 8.494, 20.855], [0.755, 7.412, 24.506], [3.543, 8.166, 14.811], [4.939, 0.356, 16.057], [4.771, 5.888, 19.708], [0.34, 8.73, 16.62], [2.23, 0.544, 17.503], [0.794, 4.511, 10.599], [7.8, 6.656, 12.561], [9.624, 8.041, 12.638], [3.81, 4.257, 12.264], [9.979, 1.082, 13.41], [2.369, 5.193, 16.553], [2.275, 3.209, 18.966], [1.77, 4.755, 14.709], [6.151, 3.495, 18.809], [4.08, 4.347, 18.203], [0.749, 8.553, 10.436], [0.366, 9.448, 14.59], [4.116, 2.886, 16.831], [0.583, 3.335, 12.258], [2.473, 7.183, 20.475], [8.182, 6.313, 14.507], [6.033, 8.447, 18.96], [4.191, 9.684, 18.479], [7.114, 9.822, 17.121]]}, "structure_after_r2SCAN": {"cell_angstrom": [10.5, 10.5, 30.0], "elements": "O Si Si O Si Si O O O O O O O O Si Si O Si O O Si O Si O O O O O O O O O Si Si Si Si O Si O O O O O O O O O Si Si Si O O Si O Si Si Si O O Si O Si O O O O O O O O Si O O O O Hf O Hf Hf O O Hf O O Hf O O O O O O O O O Hf O O O O Hf Hf O Hf Hf Hf O O Hf O Hf O O Hf Hf Hf O Hf O Hf Hf O Hf O O O O O O O O O O O O Hf O O Hf O O Hf Hf O O Po O O O O Po Po O O O O O Po O Ce O Ce O O Ce O O Ce O", "tags": "001111010100100111101010100001111000001110011111100001000101111000001001212112212111211222221112121212211222212222211212111111122121111222211212111111111111111111111111", "positions_angstrom": [[3.792, 8.636, 7.88], [7.759, 6.128, 6.147], [9.156, 1.11, 9.574], [3.378, 8.109, 16.82], [10.376, 8.79, 9.08], [0.448, 7.894, 11.905], [2.529, 9.743, 5.951], [4.077, 4.912, 10.011], [0.84, 8.974, 7.754], [9.524, 7.419, 9.013], [9.82, 1.981, 8.283], [0.315, 0.647, 6.263], [1.381, 8.673, 12.93], [5.934, 2.507, 5.857], [5.158, 8.145, 8.622], [3.309, 0.557, 11.855], [7.122, 2.07, 16.424], [3.153, 1.275, 9.235], [1.824, 0.995, 12.421], [5.305, 6.587, 8.239], [8.668, 5.241, 15.581], [7.894, 6.068, 7.758], [4.164, 3.352, 10.902], [7.062, 10.428, 5.811], [5.678, 3.003, 10.232], [6.581, 5.103, 5.699], [7.075, 1.338, 8.009], [5.059, 8.904, 5.574], [7.426, 7.683, 5.738], [5.194, 8.512, 10.184], [4.168, 9.734, 12.4], [6.413, 8.245, 12.551], [4.35, 5.635, 12.874], [0.003, 4.905, 6.286], [1.467, 10.311, 7.036], [2.9, 5.617, 6.08], [6.392, 8.9, 7.879], [5.436, 4.038, 6.164], [4.229, 1.876, 11.859], [4.093, 7.07, 12.07], [7.635, 1.391, 10.186], [0.161, 3.307, 6.133], [8.515, 2.015, 5.96], [5.952, 5.421, 12.946], [0.845, 6.234, 11.783], [2.855, 2.742, 9.942], [10.03, 0.783, 16.117], [6.434, 0.61, 16.061], [6.184, 1.766, 9.319], [7.073, 1.446, 6.39], [10.377, 5.223, 7.885], [4.625, 1.343, 8.588], [3.629, 8.592, 6.244], [9.25, 5.024, 10.139], [6.535, 8.962, 6.24], [9.963, 1.967, 6.663], [4.356, 5.309, 8.504], [7.563, 6.324, 19.91], [9.2, 5.596, 5.565], [0.365, 1.7, 12.24], [3.03, 0.101, 10.324], [4.956, 8.416, 11.794], [9.355, 10.044, 9.166], [1.372, 5.433, 5.612], [4.016, 4.548, 5.493], [2.956, 5.472, 7.706], [5.168, 4.098, 7.78], [2.117, 0.875, 8.11], [7.774, 5.194, 16.918], [3.246, 7.139, 5.672], [9.157, 5.873, 8.738], [10.229, 1.446, 10.758], [3.979, 7.624, 24.563], [1.445, 7.439, 15.129], [0.482, 10.438, 24.518], [5.8, 7.409, 20.531], [10.244, 5.584, 15.883], [0.481, 3.818, 23.028], [3.982, 9.07, 23.041], [1.722, 8.646, 18.699], [5.733, 5.233, 22.546], [8.628, 1.877, 15.142], [0.311, 6.133, 20.833], [2.071, 5.979, 18.863], [3.98, 3.817, 23.03], [7.54, 3.524, 20.805], [3.994, 3.106, 20.861], [5.733, 10.483, 22.556], [0.48, 5.184, 24.503], [7.479, 10.437, 24.517], [7.483, 5.184, 24.503], [2.231, 5.232, 22.547], [10.088, 6.507, 18.482], [7.318, 0.426, 14.645], [2.936, 1.529, 16.03], [7.478, 2.38, 24.559], [9.216, 9.067, 18.934], [7.478, 7.624, 24.561], [9.328, 3.675, 18.914], [5.73, 6.48, 24.133], [0.481, 4.769, 19.416], [3.979, 2.378, 24.561], [0.481, 9.071, 23.043], [7.587, 4.662, 18.844], [1.164, 7.185, 17.313], [2.232, 2.703, 22.746], [9.231, 7.957, 22.751], [7.481, 9.071, 23.042], [9.23, 10.484, 22.561], [5.861, 2.29, 20.437], [5.73, 7.957, 22.75], [2.23, 10.484, 22.558], [9.23, 6.478, 24.133], [9.229, 1.236, 24.142], [2.23, 6.479, 24.133], [0.394, 3.365, 20.983], [9.327, 7.596, 20.286], [0.481, 2.38, 24.558], [9.218, 2.057, 20.326], [5.73, 1.232, 24.14], [3.592, 5.872, 14.285], [7.368, 10.101, 19.112], [2.237, 10.178, 14.956], [0.48, 0.999, 19.937], [0.438, 8.672, 20.991], [5.6, 0.814, 19.092], [1.789, 2.877, 15.038], [9.23, 2.705, 22.747], [3.985, 10.436, 24.515], [8.691, 3.863, 14.717], [3.982, 5.183, 24.503], [4.037, 8.543, 20.918], [8.889, 1.035, 18.574], [7.522, 1.012, 20.684], [0.078, 10.456, 18.116], [9.231, 5.232, 22.545], [5.729, 2.704, 22.747], [7.479, 3.819, 23.028], [2.231, 7.958, 22.751], [3.206, 0.543, 20.008], [2.134, 2.06, 20.596], [2.23, 1.234, 24.141], [7.537, 8.694, 20.897], [0.481, 7.624, 24.562], [3.242, 8.313, 14.858], [4.778, 0.538, 15.946], [4.566, 6.081, 19.742], [0.078, 8.862, 16.662], [2.041, 0.662, 17.514], [0.783, 4.606, 10.636], [7.65, 6.605, 12.673], [9.433, 7.989, 12.491], [3.691, 4.279, 12.228], [9.918, 1.213, 13.437], [2.219, 5.348, 16.613], [1.997, 3.373, 19.054], [1.563, 4.898, 14.816], [5.897, 3.627, 18.873], [3.81, 4.482, 18.362], [0.712, 8.579, 10.443], [0.114, 9.585, 14.691], [3.868, 2.982, 16.956], [0.498, 3.402, 12.208], [2.179, 7.4, 20.542], [8.066, 6.508, 14.616], [5.796, 8.613, 18.984], [3.961, 9.849, 18.557], [6.914, 10.005, 17.122]]}, "run_times": ["melt and quench of 2 cells with the learned potential PET-MAD, 64 runs (168 atoms): 2,161 to 6,933 s each on 4 vCPUs (AMD EPYC, Intel Xeon).", "r²SCAN relaxation, 127 runs (168 atoms): 713 to 6,654 s each on 16 vCPUs (AMD EPYC, Intel Xeon).", "HSE06 single point, 4 runs (168 atoms): 959 to 1,657 s each on 16 vCPUs (AMD EPYC, Intel Xeon).", "r²SCAN relaxation, with no result as it passed its time limit: 21,604 s on 16 vCPUs (Intel Xeon)."]}